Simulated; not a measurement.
{"formula": "EuIn", "space_group": "P4/mmm", "property": "altermagnetism and spin splitting", "method": {"name": "r²SCAN", "program": "dft", "known_error": "Its classing of a given order agreed with a second analysis for all 137 antiferromagnets in our tests, so it is as sure as the calculated order and structure."}, "notes": ["These values belong to the calculated collinear order, which may well not be the real one, and another order would have others.", "The remaining notes are on the crystal's structure and ground state.", "r²SCAN puts Eu's filled 4f levels too high, which narrows the gap of a compound of divalent Eu or closes it, and its volume can be 5% too small.", "r²SCAN can choose the wrong magnetic order in a metal."], "values": {"is_altermagnet": false, "largest_spin_moment_within_a_sphere_μB": 6.91}, "structure": {"cell": {"a": 3.967, "c": 3.884}, "sites": [["Eu", "1a", 0, 0, 0], ["In", "1d", 0.5, 0.5, 0.5]], "relaxed_in": "r²SCAN", "starting_structure": "a calculated one from the Materials Project"}, "ground_state": {"method": "r²SCAN", "program": "dft", "energy_above_hull_meV_per_atom": 15, "magnetic_order": "antiferromagnetic"}, "notes_on_the_results": {"notes": ["In the calculated order, spins are parallel out to 3.88 Å, and opposed in all of the Eu–Eu pairs at 3.97 Å and in all at 5.55 Å. The real crystal's pattern can be another.", "It isn't an altermagnet, since a translation takes one spin's atoms to the other's, which makes the two spins' bands the same at every k-point. None of the orders that were searched is one.", "The remaining notes are on the crystal's structure and ground state.", "The crystal's structure is within 0.1 Å of space group Pm-3m.", "The crystal lies 15 meV per atom above another structure of this formula, one built by analogy with a form of CaIn, in space group I4/mmm.", "The starting and relaxed structures are both distorted forms of one more symmetric crystal, but about different axes of it. The given structure, and any values by direction, are those of one domain of that distortion. A mixture of domains, or warmth, could average the distortion out."]}}